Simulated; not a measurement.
{"film": "amorphous In–Zn oxide (In:Zn = 2:1)", "defect": "an oxygen vacancy", "method": "Plane-wave PAW DFT in VASP 6.6.1, with the potentials In_d, Ga_d_GW, Zn, O and H, at 450 eV, in a periodic amorphous cell of about 72 metal atoms, made self-consistent at the one k-point (¼, ¼, ¼). Each run begins with a rough one in PBEsol, which in a charged cell gives a BRMIX warning, as it starts from neutral atoms. Every run is a single point at a structure that r²SCAN relaxed in our DFT code, in a cell that a learned potential had quenched. A defect's structure is a minimum from a search about one site. It needn't be the lowest there, nor its charge the stable one. The cell has one defect for about 100 O, and a uniform background cancels any charge. Its O are matched to the perfect film's by the least movement, which also names any vacant site, and a distance from the defect is from the nearest of that site and its H. r²SCAN and LAK are meta-GGAs, and HSE06 is a screened hybrid. A shift is a core electron's binding energy, as XPS sees it, less its element's mean in the perfect cell. An initial-state shift has no hole, and is that of the depth of r²SCAN's 1s level, for the metals too. A shift with the hole comes from the cost in total energy of taking an electron from one atom's O 1s, In 3d, Ga 2p or Zn 2p shell and out of the cell, while the valence electrons relax, without spin, and the atoms and the other core electrons are held. That cost less the 1s level's depth is set against its mean over eight O, or two atoms of that metal, drawn at random from the perfect cell, and the difference is added to the initial-state shift. A defect's cell is aligned with the perfect one on the levels of the half of the atoms that lie furthest from the defect. The atoms described are any hydroxyl's O, the nearest metal to any H on metal and, where electrons are trapped, the nearby metal or pair of metals whose spheres gain most s electrons in r²SCAN. Beside an H, those must also match the metals that hold the electrons in our DFT code. If that leaves no O or no metal, the most changed one is added, which is that within 4 Å whose 1s level the defect moves most, up or down. In, Ga and Zn count as bonded to O within 2.65, 2.35 and 2.5 Å, and to H within 2.45, 2.2 and 2.25, and H to O within 1.3.", "film's_making": "The film is modelled by 8 cubic, periodic and stoichiometric cells of 168 atoms, with no surface and no hydrogen of their own. A learned potential cooled each from a melt, at 30 K/ps from 1,900 to 700 K, at no pressure. Most compositions were cooled more slowly, but those like this one then tend to crystallise. r²SCAN relaxed the cells to zero pressure, though a cube keeps a shear stress of about 1 GPa, and aged them: it put a vacancy (neutral, and +2) or a proton at each O, or a hydride beside each metal atom, relaxed, undid that and relaxed again, and kept any form that was over 0.04 eV lower with no O–O or metal–metal bond. A wider search can still find lower ones. A sputtered or ALD film isn't made so, and its structure may differ.", "known_errors": "An initial-state shift can have the wrong sign beside a defect: in our first 450 or so defects, r²SCAN's hole added 0.4 to 1.0 eV at a hydroxyl, and took 0.3 to 1.0 eV from a metal with trapped electrons, 0.2 ± 0.1 from a hydride's metal and 0.1 ± 0.2 from an O beside a vacancy. Beside a charged defect that was alone, with no free carriers, the shifts would be roughly 0.2 eV higher for each positive charge and lower for each negative one, which can be 100% of them, and that isn't added. The few drawn atoms leave the zero of the shifts with a hole unsure by about 0.04 eV, or 8% of a shift of 0.5 eV. In five defects' cells, a cutoff of 600 eV or four k-points moved r²SCAN's shifts by at most 0.01 eV, or 2% of their mean size. Between gases, such shifts were within about 5% of those of PySCF with all electrons, though each metal had only two or three gases. No larger cell was tried, and no second code has repeated a film.", "lab_check": "Against hydroxyls' measured O 1s shifts in eight crystalline hydroxides and oxyhydroxides, r²SCAN's were 14% (0.16 eV) off on average, mostly too small, which passes our bar of 25%. LAK's and HSE06's were 12% off. In amorphous InGaZnO₄, ZnGa₂O₄ and ZnAl₂O₄, seven separations of O 1s from a metal's line, less the same in that metal's own oxide, were 92% (0.23 eV) off in r²SCAN, which misses that bar, though the sources themselves scatter by 0.1 to 0.3 eV. The shifts of metal–metal bonds in GaSe and InSe had the right sign and were 33% too small, but are too few for a test. No shift at a vacancy or a hydride was checked.", "series": "XPS shifts: oxygen vacancies in amorphous In–Zn oxide (In:Zn = 2:1)", "cell": {"name": "cell 8, site 97", "atoms_with_no_defect": "In48 Zn24 O96", "side_Å": 13.08, "film's_density_g/cm³": 6.48}, "charge": "+2", "metals_about_the_vacant_site_in_the_perfect_film": "In3", "atoms_within_4_Å_of_the_defect_or_described_below,_by_their_numbers_in_this_cell,_xyz_in_Å": "the vacant site: 0.00 0.00 0.00; In 25: -0.50 1.39 1.37; In 32: 1.38 -1.08 -1.50; O 110: -0.58 -0.43 2.55; O 159: -2.36 1.54 0.52; O 163: -0.37 -1.44 -2.46; O 100: 1.52 0.88 -2.31; O 92: 0.45 -2.85 -0.39; O 145: 2.80 -1.12 0.04; O 120: 0.31 2.99 0.17; O 98: 1.55 1.39 2.30; Zn 49: 1.59 2.57 -1.38; In 29: -1.15 -2.90 1.17; O 102: -2.67 -0.05 -2.03; O 164: -2.87 -1.79 0.61; In 36: 3.27 0.49 1.32; Zn 65: -3.43 0.03 1.17; O 74: 2.93 2.23 0.12; Zn 66: -2.93 -1.99 -1.33; Zn 70: -1.33 -0.27 -3.53; O 133: 0.50 -3.17 2.38", "about_this_form": ["This form is a minimum in r²SCAN, but not in HSE06. Relaxing it in HSE06 in our DFT code led to another structure, with a move of 0.8 Å and a formation energy about 0.1 eV lower. All values here, HSE06's included, are at r²SCAN's structure.", "The film doesn't go back once this defect is undone, so its changes include a lasting rearrangement."], "atoms": [{"line": "O 1s of atom 102", "is": "the most changed O within 4 Å", "neighbours_(and_how_many_O_each_metal_has)": "Zn at 2.03 Å (4 O), Zn at 2.08 Å (4 O), In at 2.09 Å (5 O), In at 2.17 Å (5 O)", "from_the_defect_Å": 3.36, "in_the_perfect_film": "Zn at 1.98 Å (4 O), In at 2.11 Å (5 O), Zn at 2.14 Å (4 O), In at 2.19 Å (5 O)", "moved_from_there_Å": 0.1, "initial-state_shift_in_r²SCAN_eV": -0.03, "of_which_the_change_from_the_perfect_film_eV": -0.32, "shift_with_the_hole_eV": {"r²SCAN": -0.11, "LAK": -0.13, "HSE06": -0.1}}, {"line": "In 3d of atom 32", "is": "the most changed metal within 4 Å", "neighbours": "O at 2.03, 2.09, 2.13, 2.29 and 2.35 Å; nearest metal In at 3.13 Å", "from_the_defect_Å": 2.31, "in_the_perfect_film": "O at 2.05, 2.05, 2.06, 2.18 and 2.34 Å; nearest metal Zn at 3.27 Å", "moved_from_there_Å": 0.5, "initial-state_shift_in_r²SCAN_eV": 0.26, "of_which_the_change_from_the_perfect_film_eV": 0.5, "shift_with_the_hole_eV": {"r²SCAN": 0.19, "LAK": 0.17, "HSE06": 0.21}}], "other_atoms_within_4_Å": {"columns": "the atom (and its neighbours), its distance from the defect in Å, its initial-state shift in r²SCAN, and the change in that from the perfect film, in eV", "rows": ["In 25 (5 O, was 6 O) 2.02 0.34 0.42", "O 110 (In3, was In4) 2.65 -0.25 -0.03", "O 159 (In2Zn, was In3Zn) 2.86 -0.09 -0.28", "O 163 (In2Zn, was In2Zn2) 2.88 -0.36 -0.23", "O 100 (InZn2, was In2Zn2) 2.91 -0.12 -0.24", "O 92 (In4) 2.91 -0.20 -0.14", "O 145 (In3) 3.01 0.41 0.31", "O 120 (In2Zn2) 3.02 0.17 0.00", "O 98 (In4) 3.10 0.35 0.15", "Zn 49 (4 O) 3.32 0.28 -0.35", "In 29 (5 O) 3.33 -0.12 0.02", "O 164 (InZn3) 3.44 0.36 -0.09", "In 36 (5 O) 3.56 0.34 0.14", "Zn 65 (4 O) 3.62 -0.01 -0.32", "O 74 (In3Zn) 3.69 -0.14 -0.10", "Zn 66 (4 O) 3.78 0.26 -0.01", "Zn 70 (4 O) 3.78 -0.13 -0.11", "O 133 (In3) 3.99 -0.41 -0.23"]}, "initial-state_shifts_in_r²SCAN_of_the_cell's_95_O": {"mean_change_from_the_perfect_film_of_the_12_within_4_Å_eV": -0.1, "greatest_eV": {"here": 0.74, "at_the_same_sites_in_the_perfect_film": 0.82}, "number_over_+0.8_eV": {"here": 0, "at_the_same_sites_in_the_perfect_film": 1}}, "rough_addition_to_the_shifts_beside_the_defect_if_it_were_alone,_with_no_background_or_free_carriers,_as_a_point_charge_in_the_film's_calculated_static_permittivity_eV": 0.36, "mean_seconds_for_one_hole_on_16_vCPUs,_with_the_last_two_starting_from_r²SCAN's_orbitals": {"the start in PBEsol": 228, "r²SCAN": 514, "LAK": 513, "HSE06": 2466}, "run_times": ["r²SCAN ground state, with core levels and field gradients, in VASP, 2 runs (167 to 168 atoms): 753 to 950 s each on 16 vCPUs (AMD EPYC).", "single points with a core hole in r²SCAN, then LAK, then HSE06, in VASP, 2 runs (167 atoms): 3,295 to 4,151 s each on 16 vCPUs (AMD EPYC).", "LAK ground state, with core levels and field gradients, in VASP (167 atoms): 728 s on 16 vCPUs (Intel Xeon).", "HSE06 ground state, with core levels and field gradients, in VASP (167 atoms): 2,621 s on 16 vCPUs (AMD EPYC)."]}